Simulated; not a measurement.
{"material": "amorphous Y₀.₆Hf₀.₄O₁.₄₆N₀.₁₆ on monolayer WS₂", "family": "amorphous insulators on monolayer channels", "design": {"channel": "WS2", "host": "Y", "guest": "Hf", "share": 0.4, "nitrogen": 0.1}, "what": "one periodic stack of partly crystallised Y₀.₆Hf₀.₄O₁.₄₆N₀.₁₆ and monolayer WS₂, with two interfaces", "formula": "Hf17W12Y25H8N7O65S24", "method": "A stack is periodic, with one perfect trigonal prismatic sheet of 12 formula units between the two faces of a film of the insulator. The film was melted and quenched alone by the learned potential PET-MAD, with every mass set to 25 u, and four hydrogens on each face, which extra anions balance (two H₂O in an oxide). Restraints kept it within 21 Å, the anions apart, and each hydrogen on an anion near its face. That potential, with D3's dispersion, laid the sheet on the film and set the stack's height. Then r²SCAN+rVV10 relaxed its atoms for up to about eight steps at Γ, and r²SCAN at one other k-point lined up the sheet and the film's middle by the potentials at their atoms. The insulator's edges are medians over 6 cells of the glass alone, which PET-MAD quenched and r²SCAN relaxed. They are from PBE0 with 1/ε∞ of exact exchange, in one snapshot of PET-MAD's zero-point and 300 K vibrations. The sheet is cut from the 2H crystal, as r²SCAN+rVV10 relaxes that. Its edges are the free sheet's in HSE06, each moved as spin–orbit coupling moves r²SCAN's. The code is our DFT code, but for the crystal, the spin–orbit shifts and the glass's ε∞, which are VASP's.", "check_against_measurements": {"summary": "This method failed its check, against 20 barriers for holes by photoemission on MoS₂ and WS₂ of one or more layers. A change of insulator was 1.31 eV off (root mean square), where 0.5 was allowed and predicting no change gives 1.28. The values were 1.0 eV off, and the worst, one each of TiO₂ and ZnO, 2.5 eV. Three changes of channel on silica were 0.95 eV off, against 0.57. Six conduction edges by internal photoemission were from 0.4 eV too low to 1.4 eV too high. These figures are from before hydrogen was tethered to the anions in the melt. The channel's gap, which the barrier for electrons subtracts, is unchecked, as are the density, the permittivity and the bonds.", "properties": {}}, "caveats": ["The barriers rest on the dipoles of the film's faces, which the potential and the assumed amount of hydrogen set, and the standard errors leave that out. The potential feels no long-range field, and nothing keeps a film unpolarised. So a stack's barriers are for the film's middle, between faces whose own can differ by 2 eV. An insulator that is grown on a sheet may meet it quite differently, and its screening of the sheet's gap isn't included.", "A stack has a gap if r²SCAN gives it over 0.3 eV at its one k-point. The others are averaged in, and the mean is unsound if they are the majority.", "By our own rule, a cell is partly crystallised if its cations' strongest Bragg peak is over half a perfect crystal's. Glassy ones have 0.15 to 0.4 of it, and some lie between.", "The hybrid's gaps of these glasses can miss those of real films by about 2 eV either way. Silica's is 9.9 eV against a measured 8.9 (Afanas'ev and Stesmans, 2000).", "The quick quench leaves defects in some films, such as molecules of water, or silicon with under four anions."], "against_photoemission": "This very pair wasn't compared. In the check's Y₂O₃ on monolayer WS₂, the barrier for holes is 1.40 eV below one group's measured value. Nitrogen moves the valence edge, and this design may miss by another amount.", "this_stack": {"electron_barrier_ev": 3.168, "hole_barrier_ev": -0.102, "r2scan_gap_at_one_k_point_ev": 1.108}, "mean_of_all_stacks": {"electron_barrier_ev": 2.778, "hole_barrier_ev": 0.283, "percent_with_a_gap": 100.0}, "partly_crystallised": true, "strongest_bragg_peak_of_the_cations": 0.734, "closest_pair_across_without_hydrogen": {"atoms": "S–O", "angstrom": 2.87}, "hydrogens_on_no_anion": 0, "oxygens_with_two_or_more_hydrogens": 0, "quench_ps": 14.1, "structure_from_learned_potential": {"lattice_angstrom": [[10.97, 0.0, 0.0], [-5.485, 9.5, 0.0], [0.0, 0.0, 24.721]], "sites_fractional": [["W", 0.1802, 0.6819, 0.0691], ["S", 0.8493, 0.3506, 0.0063], ["S", 0.8473, 0.3494, 0.133], ["W", 0.3493, 0.0178, 0.0681], ["S", 0.0143, 0.6835, 0.0064], ["S", 0.0144, 0.6831, 0.1324], ["W", 0.1809, 0.1831, 0.0698], ["S", 0.8482, 0.8494, 0.0069], ["S", 0.8475, 0.8501, 0.1332], ["W", 0.3481, 0.5181, 0.0692], ["S", 0.0147, 0.183, 0.0066], ["S", 0.0142, 0.1822, 0.1337], ["W", 0.5158, 0.8496, 0.0687], ["S", 0.1805, 0.5154, 0.0062], ["S", 0.1817, 0.5164, 0.1329], ["W", 0.5159, 0.3514, 0.0687], ["S", 0.1806, 0.0168, 0.006], ["S", 0.1857, 0.0183, 0.1319], ["W", 0.6812, 0.6827, 0.0702], ["S", 0.3481, 0.3508, 0.007], ["S", 0.3486, 0.3522, 0.1315], ["W", 0.8479, 0.0162, 0.0697], ["S", 0.5157, 0.6829, 0.0062], ["S", 0.5142, 0.684, 0.1333], ["W", 0.6821, 0.1842, 0.0687], ["S", 0.3477, 0.8487, 0.0055], ["S", 0.3487, 0.8499, 0.1302], ["W", 0.848, 0.5163, 0.0697], ["S", 0.5156, 0.1845, 0.0049], ["S", 0.5157, 0.1859, 0.1304], ["W", 0.0151, 0.8502, 0.0698], ["S", 0.6825, 0.5179, 0.0062], ["S", 0.6802, 0.5147, 0.1329], ["W", 0.0144, 0.3493, 0.07], ["S", 0.6826, 0.0167, 0.0058], ["S", 0.6801, 0.0175, 0.1318], ["O", 0.178, 0.5681, 0.2686], ["Y", 0.9103, 0.0589, 0.2556], ["O", 0.5769, 0.0688, 0.5531], ["Y", 0.9526, 0.4048, 0.2938], ["O", 0.3514, 0.2802, 0.246], ["O", 0.1627, 0.7683, 0.7184], ["O", 0.0402, 0.1688, 0.7018], ["O", 0.7243, 0.2922, 0.276], ["O", 0.9825, 0.6095, 0.3242], ["N", 0.6779, 0.337, 0.7482], ["O", 0.2133, 0.5478, 0.5642], ["Hf", 0.7169, 0.9881, 0.545], ["Y", 0.5431, 0.0578, 0.6411], ["O", 0.3821, 0.0158, 0.4479], ["O", 0.991, 0.0333, 0.8335], ["O", 0.8984, 0.0998, 0.3967], ["Y", 0.2327, 0.6701, 0.6401], ["O", 0.2762, 0.1734, 0.7849], ["Y", 0.0275, 0.3071, 0.5549], ["N", 0.909, 0.0731, 0.5835], ["N", 0.7535, 0.6461, 0.2673], ["Hf", 0.791, 0.1837, 0.4283], ["O", 0.6031, 0.449, 0.3698], ["O", 0.182, 0.8175, 0.2427], ["O", 0.3501, 0.8776, 0.6084], ["Y", 0.8465, 0.5198, 0.4038], ["Hf", 0.842, 0.0458, 0.6646], ["N", 0.2846, 0.9536, 0.8393], ["O", 0.8977, 0.6949, 0.8044], ["O", 0.7534, 0.5308, 0.5728], ["Y", 0.1062, 0.2649, 0.3792], ["N", 0.9075, 0.752, 0.3979], ["Hf", 0.1132, 0.7873, 0.7931], ["O", 0.6908, 0.9905, 0.2616], ["O", 0.8446, 0.9014, 0.3219], ["O", 0.62, 0.0943, 0.3761], ["O", 0.1501, 0.8432, 0.5181], ["Hf", 0.5895, 0.0852, 0.2931], ["O", 0.6505, 0.1389, 0.8193], ["O", 0.9632, 0.4246, 0.7235], ["Y", 0.9732, 0.6324, 0.5508], ["O", 0.4586, 0.167, 0.3166], ["O", 0.0285, 0.6379, 0.6351], ["O", 0.3853, 0.7785, 0.4955], ["O", 0.1716, 0.0033, 0.6473], ["Hf", 0.217, 0.7349, 0.3142], ["O", 0.6451, 0.9332, 0.6268], ["O", 0.1432, 0.6324, 0.8166], ["O", 0.8466, 0.8648, 0.6816], ["O", 0.3602, 0.3016, 0.6822], ["N", 0.0545, 0.2632, 0.2877], ["Y", 0.8141, 0.4204, 0.6614], ["O", 0.578, 0.2713, 0.621], ["Hf", 0.3602, 0.9399, 0.5283], ["Y", 0.4929, 0.2171, 0.4003], ["O", 0.2519, 0.493, 0.3708], ["Y", 0.1913, 0.5635, 0.4533], ["O", 0.8163, 0.6148, 0.6937], ["Hf", 0.1389, 0.2264, 0.8244], ["Y", 0.6173, 0.7648, 0.2936], ["O", 0.2405, 0.2983, 0.892], ["O", 0.6907, 0.3132, 0.448], ["O", 0.4544, 0.0419, 0.2285], ["Y", 0.5004, 0.2023, 0.8091], ["O", 0.9983, 0.3, 0.8074], ["Y", 0.091, 0.0135, 0.5607], ["Y", 0.7958, 0.8756, 0.4132], ["Y", 0.72, 0.69, 0.6147], ["O", 0.9235, 0.3578, 0.3806], ["N", 0.5778, 0.7377, 0.3808], ["O", 0.2644, 0.4062, 0.775], ["O", 0.4308, 0.8605, 0.3155], ["O", 0.8244, 0.2035, 0.5079], ["O", 0.0295, 0.9458, 0.2442], ["Y", 0.8549, 0.8882, 0.7761], ["O", 0.2315, 0.7397, 0.397], ["O", 0.3236, 0.2835, 0.398], ["O", 0.59, 0.4233, 0.8381], ["O", 0.389, 0.5262, 0.462], ["Hf", 0.7996, 0.219, 0.765], ["Hf", 0.724, 0.5319, 0.7693], ["O", 0.7612, 0.1847, 0.6784], ["Y", 0.5744, 0.4052, 0.2809], ["Hf", 0.4098, 0.2996, 0.5995], ["O", 0.7781, 0.0252, 0.7496], ["O", 0.2928, 0.5881, 0.7076], ["O", 0.6643, 0.7789, 0.5424], ["Y", 0.2609, 0.4202, 0.2537], ["O", 0.1603, 0.9066, 0.334], ["O", 0.3459, 0.1242, 0.5509], ["O", 0.1057, 0.0515, 0.4699], ["Hf", 0.0137, 0.7997, 0.6722], ["Y", 0.6958, 0.3112, 0.5382], ["O", 0.9876, 0.5562, 0.4705], ["O", 0.1099, 0.3324, 0.4697], ["O", 0.4602, 0.534, 0.297], ["Y", 0.1367, 0.8878, 0.4286], ["Y", 0.2798, 0.2809, 0.4855], ["O", 0.0606, 0.9217, 0.7454], ["Hf", 0.131, 0.4883, 0.7673], ["Hf", 0.1864, 0.1239, 0.7103], ["Hf", 0.4106, 0.4961, 0.7114], ["O", 0.2089, 0.2576, 0.5738], ["Y", 0.4754, 0.8697, 0.4104], ["Hf", 0.9395, 0.7777, 0.3156], ["O", 0.6785, 0.9676, 0.4605], ["O", 0.5892, 0.6003, 0.7509], ["O", 0.482, 0.5482, 0.6313], ["Hf", 0.4499, 0.5229, 0.384], ["Y", 0.2735, 0.0587, 0.2631], ["O", 0.4778, 0.4151, 0.5345], ["O", 0.8939, 0.3925, 0.5828], ["O", 0.9467, 0.8032, 0.5935], ["Y", 0.4408, 0.6127, 0.5413], ["H", 0.7789, 0.6553, 0.227], ["H", 0.1781, 0.7622, 0.212], ["H", 0.019, 0.8948, 0.2111], ["H", 0.4294, 0.9588, 0.2074], ["H", 0.3204, 0.9086, 0.8664], ["H", 0.5379, 0.4565, 0.8586], ["H", 0.2128, 0.2649, 0.9282], ["H", 0.2432, 0.0027, 0.8616]]}, "structure_after_r2scan": {"lattice_angstrom": [[10.97, 0.0, 0.0], [-5.485, 9.5, 0.0], [0.0, 0.0, 24.721]], "sites_fractional": [["W", 0.1884, 0.7247, 0.06], ["S", 0.857, 0.3926, 0.9972], ["S", 0.856, 0.3923, 0.1245], ["W", 0.3577, 0.0601, 0.0606], ["S", 0.0219, 0.7262, 0.9971], ["S", 0.0221, 0.7245, 0.1242], ["W", 0.1906, 0.2268, 0.0619], ["S", 0.8566, 0.8926, 0.9978], ["S", 0.8557, 0.8925, 0.125], ["W", 0.3566, 0.56, 0.0612], ["S", 0.0234, 0.2256, 0.9981], ["S", 0.0226, 0.2256, 0.1253], ["W", 0.5243, 0.8929, 0.0602], ["S", 0.1893, 0.558, 0.9971], ["S", 0.1894, 0.5596, 0.1244], ["W", 0.5231, 0.393, 0.0613], ["S", 0.1894, 0.0592, 0.9982], ["S", 0.1923, 0.0596, 0.1248], ["W", 0.6897, 0.7257, 0.0613], ["S", 0.3573, 0.3942, 0.9987], ["S", 0.3571, 0.3945, 0.1253], ["W", 0.856, 0.0592, 0.0612], ["S", 0.5238, 0.7255, 0.9974], ["S", 0.5234, 0.7269, 0.1247], ["W", 0.6898, 0.2261, 0.0606], ["S", 0.3567, 0.8925, 0.9968], ["S", 0.3557, 0.8903, 0.1222], ["W", 0.856, 0.5588, 0.0607], ["S", 0.5234, 0.2271, 0.9971], ["S", 0.5238, 0.2266, 0.1244], ["W", 0.023, 0.8925, 0.0615], ["S", 0.6892, 0.5592, 0.9975], ["S", 0.6898, 0.5589, 0.1247], ["W", 0.023, 0.3924, 0.0611], ["S", 0.691, 0.0599, 0.9969], ["S", 0.689, 0.0596, 0.1243], ["O", 0.1745, 0.559, 0.2692], ["Y", 0.9087, 0.0429, 0.2599], ["O", 0.5728, 0.0573, 0.5564], ["Y", 0.9502, 0.3917, 0.2987], ["O", 0.352, 0.2749, 0.2457], ["O", 0.1586, 0.7521, 0.7215], ["O", 0.036, 0.1547, 0.7072], ["O", 0.7253, 0.282, 0.278], ["O", 0.9821, 0.5997, 0.3262], ["N", 0.674, 0.3241, 0.7507], ["O", 0.2096, 0.5363, 0.5636], ["Hf", 0.7133, 0.9764, 0.5484], ["Y", 0.5391, 0.0454, 0.6449], ["O", 0.3778, 0.9998, 0.4497], ["O", 0.987, 0.0215, 0.8359], ["O", 0.8896, 0.0845, 0.4004], ["Y", 0.2284, 0.6553, 0.6411], ["O", 0.2721, 0.1605, 0.7871], ["Y", 0.0239, 0.2956, 0.5574], ["N", 0.9059, 0.0609, 0.5867], ["N", 0.7567, 0.6378, 0.2684], ["Hf", 0.7832, 0.1693, 0.4318], ["O", 0.6034, 0.4347, 0.3726], ["O", 0.1902, 0.813, 0.2394], ["O", 0.3477, 0.8642, 0.6108], ["Y", 0.8437, 0.5062, 0.4069], ["Hf", 0.838, 0.0343, 0.6677], ["N", 0.2832, 0.9405, 0.8405], ["O", 0.8931, 0.68, 0.8077], ["O", 0.7472, 0.5173, 0.5783], ["Y", 0.0993, 0.2442, 0.3853], ["N", 0.9046, 0.7393, 0.4011], ["Hf", 0.1082, 0.772, 0.7957], ["O", 0.6891, 0.9788, 0.261], ["O", 0.8438, 0.8905, 0.3257], ["O", 0.6166, 0.0828, 0.3768], ["O", 0.1473, 0.8333, 0.5218], ["Hf", 0.5883, 0.0742, 0.2938], ["O", 0.6502, 0.1308, 0.8238], ["O", 0.9591, 0.4125, 0.7265], ["Y", 0.9658, 0.6213, 0.554], ["O", 0.4573, 0.1569, 0.3171], ["O", 0.0255, 0.6261, 0.6374], ["O", 0.38, 0.7662, 0.4975], ["O", 0.1685, 0.9898, 0.6499], ["Hf", 0.2141, 0.7282, 0.3148], ["O", 0.6424, 0.9205, 0.6297], ["O", 0.139, 0.619, 0.8208], ["O", 0.8421, 0.8532, 0.6848], ["O", 0.3532, 0.2887, 0.6845], ["N", 0.0444, 0.2446, 0.2931], ["Y", 0.8104, 0.4088, 0.6638], ["O", 0.5716, 0.2571, 0.624], ["Hf", 0.3587, 0.9304, 0.5313], ["Y", 0.4895, 0.2017, 0.4021], ["O", 0.256, 0.4645, 0.3633], ["Y", 0.1877, 0.5545, 0.4593], ["O", 0.8141, 0.604, 0.6971], ["Hf", 0.1351, 0.2135, 0.826], ["Y", 0.619, 0.7556, 0.2969], ["O", 0.238, 0.2751, 0.8952], ["O", 0.6855, 0.2994, 0.4513], ["O", 0.4621, 0.0449, 0.2254], ["Y", 0.4987, 0.1911, 0.8113], ["O", 0.9962, 0.2896, 0.8107], ["Y", 0.0878, 0.0014, 0.5636], ["Y", 0.7924, 0.8629, 0.4183], ["Y", 0.7155, 0.6804, 0.6192], ["O", 0.9206, 0.3467, 0.3853], ["N", 0.5753, 0.7257, 0.3838], ["O", 0.2629, 0.3964, 0.7785], ["O", 0.4288, 0.8537, 0.3155], ["O", 0.8204, 0.1905, 0.5112], ["O", 0.0334, 0.9384, 0.2429], ["Y", 0.8492, 0.8745, 0.7787], ["O", 0.23, 0.72, 0.3971], ["O", 0.3232, 0.2673, 0.4018], ["O", 0.584, 0.4123, 0.8404], ["O", 0.382, 0.5126, 0.4626], ["Hf", 0.7967, 0.2081, 0.7682], ["Hf", 0.7196, 0.5194, 0.7714], ["O", 0.7568, 0.1725, 0.681], ["Y", 0.5766, 0.3959, 0.2833], ["Hf", 0.4076, 0.2913, 0.6023], ["O", 0.773, 0.013, 0.7528], ["O", 0.284, 0.5712, 0.7089], ["O", 0.6619, 0.7674, 0.5446], ["Y", 0.2595, 0.4132, 0.2711], ["O", 0.1585, 0.8925, 0.3345], ["O", 0.3437, 0.115, 0.5522], ["O", 0.1007, 0.0379, 0.4712], ["Hf", 0.0107, 0.7869, 0.675], ["Y", 0.6911, 0.2986, 0.5416], ["O", 0.987, 0.5512, 0.4733], ["O", 0.1075, 0.3217, 0.4718], ["O", 0.4746, 0.5269, 0.3004], ["Y", 0.1335, 0.8725, 0.4328], ["Y", 0.2787, 0.2687, 0.4888], ["O", 0.056, 0.9066, 0.7482], ["Hf", 0.1271, 0.4769, 0.7701], ["Hf", 0.182, 0.1092, 0.7131], ["Hf", 0.4043, 0.4824, 0.7137], ["O", 0.2058, 0.2461, 0.5765], ["Y", 0.4712, 0.8574, 0.4124], ["Hf", 0.9376, 0.7665, 0.32], ["O", 0.6703, 0.9555, 0.4636], ["O", 0.5842, 0.5871, 0.7523], ["O", 0.4759, 0.5339, 0.633], ["Hf", 0.4539, 0.5091, 0.3866], ["Y", 0.2769, 0.0544, 0.2632], ["O", 0.4756, 0.4051, 0.5364], ["O", 0.8913, 0.3823, 0.585], ["O", 0.9418, 0.7913, 0.5968], ["Y", 0.4401, 0.6011, 0.5422], ["H", 0.7932, 0.6398, 0.23], ["H", 0.1926, 0.7532, 0.2115], ["H", 0.0278, 0.8708, 0.2166], ["H", 0.4299, 0.9536, 0.2095], ["H", 0.3202, 0.8966, 0.8676], ["H", 0.5236, 0.442, 0.8569], ["H", 0.212, 0.2072, 0.9236], ["H", 0.2396, 0.9879, 0.8626]]}, "definitions": "The barrier for holes is the channel's valence edge less the insulator's, and that for electrons is the insulator's conduction edge less the channel's. By our own rule, the glass's valence edge passes over one filled level for every 20 anions, which in oxides usually puts it 0.2 to 0.7 eV under the highest, and with nitrogen can put it further. Its conduction edge passes over up to as many empty levels that are spread over fewer than ten atoms.", "run_times": ["r²SCAN and HSE06 on the channel in our DFT code, 2 runs (3 to 12 atoms): 22 to 28 s each on 16 vCPUs (AMD EPYC, Intel Xeon).", "melt, quench and vibrations of the glass with PET-MAD, 6 runs (97 atoms): 1,439 to 2,413 s each on 4 vCPUs (AMD EPYC).", "r²SCAN relaxation of the glass in our DFT code, 6 runs (97 atoms): 101 to 722 s each on 16 vCPUs (AMD EPYC, Intel Xeon).", "levels of the glass in our DFT code, once with HSE06 and twice with dielectric-dependent PBE0, 6 runs (97 atoms): 387 to 1,169 s each on 16 vCPUs (AMD EPYC, Intel Xeon).", "melt and quench of the film with PET-MAD, 16 runs (122 atoms): 1,320 to 3,031 s each on 4 vCPUs (AMD EPYC).", "relaxation of the sheet on the film with PET-MAD and D3, 16 runs (158 atoms): 363 to 605 s each on 4 vCPUs (AMD EPYC).", "r²SCAN+rVV10 relaxation of the stack in our DFT code, 15 runs (158 atoms): 81 to 156 s each on 16 vCPUs (AMD EPYC, Intel Xeon).", "r²SCAN+rVV10 relaxation of the stack in our DFT code, with no result as it stopped with an error, 2 runs: 309 to 461 s each on 16 vCPUs (AMD EPYC)."]}